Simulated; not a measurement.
{"formula": "AlN", "space_group": "P6_3mc", "property": "point defect", "of": {"defect": "N vacancy", "site": ["N", "2a", 0, 0, 0.3105]}, "method": {"name": "DD-RSH-CAM supercell at one k-point, with the atoms held where r²SCAN left them after a search in PBEsol, and corrected for its size", "program": "VASP 6.6.1, with our DFT code for the band gap and the permittivities, and pydefect 0.10.1 for the correction", "known_error": "Seven anion vacancies' levels were 0.2 eV from measured ones on average."}, "notes": ["The remaining notes are on the crystal's structure and ground state.", "A crystal with this formula and space group has been made, but this one began from another, predicted structure, and needn't have the same arrangement of atoms.", "The gap in r²SCAN is typically 20 to 30% too narrow, by our tests."], "caution": "Some of these results are doubtful; see the notes after them.", "structure": {"cell": {"a": 3.097, "c": 10.034}, "sites": [["Al", "2a", 0, 0, 0], ["Al", "2b", "1/3", "2/3", 0.2489], ["N", "2a", 0, 0, 0.3105], ["N", "2b", "1/3", "2/3", 0.0605]], "relaxed_in": "r²SCAN", "starting_structure": "a calculated one from the Open Quantum Materials Database"}, "values": {"host_band_gap_eV": 6.33, "stable_charges": [3, 2, 1, 0, -1, -2], "transition_levels": [{"charges": "+3/+2", "above_valence_band_eV": 1.35, "below_conduction_band_eV": 4.98}, {"charges": "+2/+1", "above_valence_band_eV": 1.61, "below_conduction_band_eV": 4.72}, {"charges": "+1/0", "above_valence_band_eV": 4.81, "below_conduction_band_eV": 1.52}, {"charges": "0/-1", "above_valence_band_eV": 5.34, "below_conduction_band_eV": 0.99}, {"charges": "-1/-2", "above_valence_band_eV": 6.17, "below_conduction_band_eV": 0.16}]}, "ground_state": {"method": "r²SCAN", "program": "our DFT code", "energy_above_hull_meV_per_atom": 13, "magnetic_order": "none"}, "notes_on_the_results": {"notes": ["Charges from +3 to −3 were calculated, in a supercell of 96 atoms whose images lie 10.0 Å apart. There, at one mean-value k-point, away from Γ, VASP relaxed 20 defect structures with PBEsol, and then, with r²SCAN, the best at each charge that the defect held. A relaxation stops, often at its first step in the second functional, once it is predicted to gain under 4 meV more in the first or 8 meV in the second, and that gain is counted. One that runs out of steps may have up to 50 meV left. The size correction (after Kumagai and Oba) uses a static permittivity of 7.9 to 8.5 by axis. Of two sites it is on the one that is lowest at a charge of +3, by 0.26 eV in PBEsol. Its other charges were started only there, and on another site its levels may differ.", "VASP then ran DD-RSH-CAM on seven of the defect's structures and on the perfect cell, with the atoms held. Those are the states that were stable in r²SCAN or might become so, and the hybrid hasn't tested any other charge. The valence-band top is the perfect cell's highest level, moved by r²SCAN's step from its k-point to the true top, and the gap of 6.3 eV is DD-RSH-CAM's by our DFT code. DD-RSH-CAM's share of exact exchange falls from 100% at short range to 24% at long range, which is the inverse of the crystal's electronic permittivity, and is half way between at 0.3 Å.", "As the Fermi level rises through the gap, the defect's charge goes from +3 to +2, then +1, then 0, then −1, then −2. (+3/+2) lies 1.35 eV above the valence-band top and 4.98 eV below the conduction-band bottom. (+2/+1) lies 1.61 eV above the valence-band top and 4.72 eV below the conduction-band bottom. (+1/0) lies 4.81 eV above the valence-band top and 1.52 eV below the conduction-band bottom. (0/−1) lies 5.34 eV above the valence-band top and 0.99 eV below the conduction-band bottom. (−1/−2) lies 6.17 eV above the valence-band top and 0.16 eV below the conduction-band bottom.", "Counting from the valence-band top, the study from r²SCAN's energies, in HSE06's gap of 5.3 eV, has (+3/+2) at 0.77 eV; (+2/+1) at 1.09 eV; (+1/0) at 4.14 eV; (0/−1) at 4.82 eV. That puts (+3/+2) 4.54 eV, (+2/+1) 4.22 eV, (+1/0) 1.17 eV and (0/−1) 0.49 eV below HSE06's conduction-band bottom.", "At a charge of +3, its 4 nearest Al (at first 1.89 Å away) move by 0.4 to 0.6 Å outwards. At a charge of +2, with one unpaired electron, its 4 nearest Al (at first 1.89 Å away) move about 0.25 Å outwards. At a charge of +1, its 4 nearest Al (at first 1.89 Å away) move about 0.1 Å outwards. At a charge of 0, with one unpaired electron, its 4 nearest Al (at first 1.89 Å away) move by under 0.05 Å on average. At a charge of −1, its 4 nearest Al (at first 1.89 Å away) move about 0.05 Å inwards.", "That near the conduction-band bottom, and at so high a charge, (−1/−2) may not lie in the gap at all, given the error of the correction for the cell's size.", "The remaining notes are on the crystal's structure and ground state.", "The crystal lies 13 meV per atom above another structure of this formula, a measured one (COD 9008860) in space group P6_3mc too but with its atoms arranged differently."]}, "run_times": {"this_property": ["Our DFT code, r²SCAN DFPT permittivity and Born charges with their ground state (8 atoms, 192 k-points, further k-points of its own for the field's response): 13 s on 4 vCPUs (AMD EPYC).", "Our DFT code, RPA@r²SCAN dielectric matrix at one q-point with its ground state (8 atoms, 9 k-points, 748 empty bands, 150 eV screening cutoff): 13 s on 4 vCPUs (AMD EPYC).", "Our DFT code, DD-RSH-CAM single point (8 atoms, 72 k-points): 6 s on 16 vCPUs (AMD EPYC).", "Our DFT code, r²SCAN single point (8 atoms, 192 k-points): 7 s on 4 vCPUs (AMD EPYC).", "Our DFT code, HSE06 single point (8 atoms, 72 k-points): 8 s on 16 vCPUs (AMD EPYC).", "Our DFT code, r²SCAN single point with band energies (8 atoms, 300 k-points, bands at 4 k-points): 7 s on 4 vCPUs (AMD EPYC).", "Our DFT code, r²SCAN DFPT Γ-point phonons, permittivity and Born charges with their ground state (8 atoms, 192 k-points, further k-points of its own for the field's response): 11 s on 16 vCPUs (AMD EPYC).", "pydefect, finite-size charge corrections, 29 runs: 2 to 3 s each on 4 vCPUs, summing to 59 s.", "Its runs, timed or not, include those on the perfect crystal, and the semilocal search for the defect's structures."]}}